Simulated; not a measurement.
{"formula": "Sc4GeSe2", "space_group": "Cmcm", "property": "Bader charges", "method": {"name": "r²SCAN, with Bader's analysis of the density", "program": "our DFT code", "known_error": "In our tests on over 100 crystals, our DFT code's and VASP's mean charges of an element differed by 0.01 e in the median, and by about 0.3 e at most, in perchlorates, where our DFT code's match a calculation with all the electrons."}, "notes": ["Sites are numbered by element in the order of the structure's list, and are given only where an element's atoms differ by 0.05 e or more.", "A Bader charge is not an oxidation state: in a salt it's usually smaller, and in an alloy it also counts how the atoms share the space.", "Our own script averages the atoms' charges, and gives any maximum of the density on a bond between two like atoms of a non-metal or metalloid to those atoms.", "Electrons between the atoms, as in an electride, count as an atom's unless the density has a maximum there."], "caution": "The crystal's structure or ground state is in some doubt; see the notes after the results.", "structure": {"cell": {"a": 3.825, "b": 12.401, "c": 12.529}, "sites": [["Sc", "4a", 0, 0, 0], ["Sc", "4c", 0, 0.4531, 0.25], ["Sc", "8f", 0, 0.2769, 0.6284], ["Ge", "4c", 0, 0.1071, 0.25], ["Se", "8f", 0, 0.3625, 0.0623]], "relaxed_in": "r²SCAN", "starting_structure": "a calculated one from the Alexandria database"}, "values": {"mean_charges_e": {"Sc": 1.4, "Ge": -2.23, "Se": -1.69}, "charges_of_unlike_sites_e": {"Sc1": 1.52, "Sc2": 1.45, "Sc3": 1.32}, "mean_basin_volumes_Å3": {"Sc": 13.6, "Ge": 35.5, "Se": 29.4}}, "ground_state": {"method": "r²SCAN", "program": "our DFT code", "energy_above_hull_meV_per_atom": 80, "magnetic_order": "ferromagnetic", "kind_of_order_is_decided_in_this_method": false}, "notes_on_the_results": {"notes": ["The remaining notes are on the crystal's structure and ground state.", "The magnetic order is undecided, since the lowest states are too close to rank with confidence. DFT often gives a metal weak moments that the real one lacks, so this one's may not be real."]}, "run_times": {"this_property": ["Our DFT code, r²SCAN single point with Bader charges (14 atoms, 324 k-points, spin-polarised): 89 s on 16 vCPUs (AMD EPYC)."]}}